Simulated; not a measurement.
{"material": "amorphous Ba₀.₆Sc₀.₄O₁.₂ on GaN", "family": "amorphous insulators on GaN and silicon carbide", "design": {"channel": "GaN", "host": "Ba", "guest": "Sc", "share": 0.4, "nitrogen": 0}, "what": "one cell of amorphous Ba₀.₆Sc₀.₄O₁.₂", "formula": "Ba27Sc18O54", "method": "Quenched from the melt with the learned potential PET-MAD, which also gave the vibrations, and relaxed with its cell in r²SCAN (our DFT code). The gap with vibrations is from one snapshot, so its difference from the gap at rest is noisy. A gap is at Γ. It passes over one filled level for every 20 anions, and up to as many empty ones that are spread over fewer than ten atoms. Our DFT code is version 0.2.0, and VASP is version 6.6.1, in our patched build r10. PET-MAD gives forces in two ways, as the gradient of its energy and by a quicker direct prediction, which needn't agree with it. This cell was quenched with the gradient, and the glasses in the method's own check against measurements with the direct forces. The optical permittivity is from r²SCAN in VASP.", "check_against_measurements": {"summary": "Barriers for holes were compared with 18 photoemission values from three groups, mostly of simple oxides on GaN. A change of insulator within one group's values was 0.63 eV off, against 1.03 eV for predicting no change, but among the metal oxides alone it was hardly better than predicting no change. Barriers for electrons failed the same check (1.6 eV off, no better than no change), and oxynitrides, the interface's own dipole and the other properties are unchecked.", "properties": {"barrier for holes": {"bar": "missed, with an error in a change of 0.63 eV, where 0.5 was allowed and predicting no change gives 1.03", "least_change_taken_as_resolved": "0.65 eV"}}, "failed": {"barrier for electrons": "an error in a change of 1.63 eV, against a bar of 0.50 and 1.60 for predicting no change"}}, "known_limit": "Against 12 measured cases on GaN and SiC, ten of this method's conduction edges were within about 0.8 eV, as often high as low. MgO's was about 3 eV too low, and that of an oxide of Al and Ti 1.5 eV too high. So a change in the barrier for electrons between insulators was no better than predicting none.", "caveats": ["By our own rule, a cell is partly crystallised if its cations' strongest Bragg peak is over half a perfect crystal's. Glassy ones have 0.15 to 0.4 of it, and some lie between.", "The hybrid's gaps of these glasses can miss those of real films by about 2 eV either way. Silica's is 9.9 eV against a measured 8.9 (Afanas'ev and Stesmans, 2000), and MgO's barriers on GaN are 2.3 eV for holes and 0.1 for electrons, against a measured 1.2 and 2.8 (Supardan and colleagues, 2019)."], "quench_ps": 13.8, "partly_crystallised": false, "density_g_cm3": 4.749, "optical_permittivity_zz": 3.632, "gap_ev": {"r2scan": 3.473, "hse06": 4.344, "dielectric_dependent_pbe0": 5.285, "dielectric_dependent_pbe0_with_vibrations": 5.024}, "cations": {"Ba": {"anions_around": 5.63, "median_bond_angstrom": 2.711}, "Sc": {"anions_around": 4.722, "median_bond_angstrom": 2.034}}, "largest_force_left_ev_angstrom": 0.043, "structure_from_learned_potential": {"lattice_angstrom": [[12.368, 0.0, 0.0], [0.0, 12.368, 0.0], [0.0, 0.0, 12.368]], "sites_fractional": [["O", 0.9628, 0.9448, 0.9971], ["Sc", 0.1471, 0.7332, 0.7883], ["O", 0.8711, 0.1955, 0.9868], ["O", 0.7908, 0.9032, 0.8041], ["Ba", 0.4631, 0.3976, 0.506], ["Sc", 0.949, 0.5421, 0.7703], ["O", 0.2401, 0.0029, 0.5642], ["Ba", 0.6833, 0.5364, 0.6697], ["O", 0.3329, 0.801, 0.4828], ["O", 0.2936, 0.4532, 0.985], ["Ba", 0.8652, 0.7318, 0.1759], ["O", 0.7406, 0.7168, 0.9977], ["Sc", 0.2131, 0.8443, 0.5719], ["O", 0.8357, 0.6582, 0.7614], ["O", 0.4904, 0.9852, 0.7436], ["Ba", 0.192, 0.078, 0.7649], ["Ba", 0.1371, 0.1922, 0.51], ["Ba", 0.3873, 0.8447, 0.8936], ["O", 0.6771, 0.2474, 0.1022], ["Ba", 0.2666, 0.3786, 0.7824], ["O", 0.02, 0.8445, 0.2453], ["O", 0.0502, 0.6084, 0.2427], ["Sc", 0.9489, 0.922, 0.8365], ["Ba", 0.5732, 0.7885, 0.1133], ["O", 0.6385, 0.3965, 0.8593], ["O", 0.5673, 0.1961, 0.3632], ["Sc", 0.7341, 0.7529, 0.8441], ["O", 0.7515, 0.0674, 0.2196], ["O", 0.7705, 0.8007, 0.3598], ["Sc", 0.5874, 0.2924, 0.9838], ["Sc", 0.7153, 0.142, 0.3598], ["O", 0.4044, 0.2093, 0.7634], ["Ba", 0.0757, 0.3803, 0.0515], ["O", 0.5809, 0.7119, 0.4484], ["O", 0.8864, 0.4358, 0.6706], ["O", 0.5155, 0.9005, 0.2792], ["Sc", 0.8352, 0.2314, 0.1528], ["O", 0.0939, 0.7544, 0.4864], ["O", 0.5941, 0.9527, 0.5193], ["Sc", 0.7192, 0.6238, 0.3978], ["Ba", 0.303, 0.9547, 0.3419], ["Ba", 0.1474, 0.8997, 0.0915], ["Ba", 0.4451, 0.1105, 0.5517], ["O", 0.598, 0.6992, 0.7808], ["O", 0.5375, 0.9716, 0.9958], ["O", 0.0449, 0.8437, 0.7306], ["Sc", 0.4693, 0.0845, 0.8652], ["O", 0.7425, 0.5748, 0.2467], ["Ba", 0.7815, 0.3247, 0.5233], ["Ba", 0.616, 0.3951, 0.2559], ["O", 0.4637, 0.4361, 0.7071], ["O", 0.7973, 0.2757, 0.3156], ["O", 0.2449, 0.7699, 0.2492], ["Sc", 0.3792, 0.3797, 0.0987], ["O", 0.9954, 0.1494, 0.1615], ["O", 0.6494, 0.4812, 0.4571], ["O", 0.3902, 0.4469, 0.2478], ["Ba", 0.9314, 0.454, 0.3115], ["Ba", 0.4859, 0.552, 0.8965], ["O", 0.9536, 0.4608, 0.9038], ["O", 0.1827, 0.7587, 0.9393], ["O", 0.6084, 0.1732, 0.8633], ["Ba", 0.6972, 0.0478, 0.6662], ["O", 0.534, 0.429, 0.0585], ["O", 0.3191, 0.2584, 0.4354], ["Sc", 0.2804, 0.1583, 0.0337], ["O", 0.1218, 0.2688, 0.7031], ["Ba", 0.0992, 0.5412, 0.5299], ["Sc", 0.9984, 0.1079, 0.9953], ["O", 0.8586, 0.601, 0.4785], ["Sc", 0.1369, 0.177, 0.237], ["O", 0.2525, 0.0677, 0.1606], ["O", 0.611, 0.2562, 0.618], ["Sc", 0.545, 0.2991, 0.7531], ["Ba", 0.898, 0.7756, 0.5634], ["O", 0.3155, 0.0406, 0.9268], ["Ba", 0.5168, 0.0908, 0.1836], ["O", 0.1012, 0.5868, 0.731], ["Ba", 0.7308, 0.0338, 0.9869], ["O", 0.2765, 0.7853, 0.7119], ["O", 0.8876, 0.3826, 0.1326], ["O", 0.9869, 0.0718, 0.8211], ["O", 0.2505, 0.2888, 0.1615], ["O", 0.8036, 0.1101, 0.4934], ["Ba", 0.9351, 0.2733, 0.7922], ["Ba", 0.3912, 0.6525, 0.3544], ["Sc", 0.6216, 0.86, 0.3933], ["Ba", 0.4867, 0.8039, 0.6275], ["O", 0.1358, 0.1954, 0.9649], ["Ba", 0.2415, 0.6286, 0.0855], ["Sc", 0.1051, 0.7367, 0.3188], ["O", 0.1079, 0.318, 0.3325], ["O", 0.4334, 0.2298, 0.0258], ["O", 0.4217, 0.6992, 0.0337], ["Sc", 0.2661, 0.3703, 0.3329], ["Ba", 0.9287, 0.0033, 0.3247], ["O", 0.1203, 0.07, 0.3488], ["Ba", 0.7727, 0.4931, 0.0093], ["O", 0.2698, 0.4973, 0.4395]]}, "structure_after_r2scan": {"lattice_angstrom": [[12.094, 0.061, 0.139], [0.061, 12.428, -0.104], [0.139, -0.104, 12.52]], "sites_fractional": [["O", 0.9678, 0.9468, 0.9925], ["Sc", 0.1504, 0.7309, 0.7853], ["O", 0.8686, 0.1953, 0.9882], ["O", 0.794, 0.9013, 0.8042], ["Ba", 0.4656, 0.3824, 0.5055], ["Sc", 0.9522, 0.5389, 0.7726], ["O", 0.2356, 0.0026, 0.5656], ["Ba", 0.6835, 0.5349, 0.6713], ["O", 0.3337, 0.8026, 0.4844], ["O", 0.2934, 0.4543, 0.9889], ["Ba", 0.8638, 0.7314, 0.1746], ["O", 0.7371, 0.7198, 0.9974], ["Sc", 0.2086, 0.8444, 0.5753], ["O", 0.8386, 0.6566, 0.7638], ["O", 0.4928, 0.9875, 0.743], ["Ba", 0.1963, 0.0853, 0.764], ["Ba", 0.1266, 0.1899, 0.5095], ["Ba", 0.39, 0.8456, 0.8882], ["O", 0.6708, 0.2417, 0.1056], ["Ba", 0.2609, 0.3844, 0.7827], ["O", 0.0227, 0.8407, 0.2424], ["O", 0.0505, 0.6063, 0.2356], ["Sc", 0.9548, 0.9218, 0.8339], ["Ba", 0.5652, 0.795, 0.1138], ["O", 0.6443, 0.3953, 0.858], ["O", 0.5656, 0.206, 0.371], ["Sc", 0.7341, 0.7534, 0.8447], ["O", 0.7496, 0.0708, 0.2241], ["O", 0.7758, 0.8044, 0.3608], ["Sc", 0.5925, 0.2907, 0.9828], ["Sc", 0.7144, 0.1463, 0.364], ["O", 0.4052, 0.2095, 0.7646], ["Ba", 0.0741, 0.3793, 0.0509], ["O", 0.5805, 0.7168, 0.4459], ["O", 0.8933, 0.4372, 0.6681], ["O", 0.5167, 0.9103, 0.282], ["Sc", 0.8324, 0.2282, 0.1542], ["O", 0.0924, 0.7541, 0.4838], ["O", 0.5993, 0.9552, 0.5196], ["Sc", 0.7186, 0.6249, 0.3999], ["Ba", 0.3002, 0.9501, 0.344], ["Ba", 0.1499, 0.9014, 0.0925], ["Ba", 0.4422, 0.1037, 0.5581], ["O", 0.5962, 0.7002, 0.7815], ["O", 0.536, 0.9748, 0.9958], ["O", 0.0511, 0.842, 0.7228], ["Sc", 0.4711, 0.0863, 0.8662], ["O", 0.7414, 0.5788, 0.2483], ["Ba", 0.7871, 0.3264, 0.5216], ["Ba", 0.6181, 0.3989, 0.2545], ["O", 0.4666, 0.4348, 0.709], ["O", 0.7969, 0.2764, 0.3158], ["O", 0.2492, 0.7621, 0.2518], ["Sc", 0.3795, 0.3792, 0.099], ["O", 0.9964, 0.1487, 0.1576], ["O", 0.6485, 0.4836, 0.4571], ["O", 0.3924, 0.4403, 0.2495], ["Ba", 0.9303, 0.4543, 0.3086], ["Ba", 0.4853, 0.5509, 0.8981], ["O", 0.9519, 0.4572, 0.9029], ["O", 0.1792, 0.7618, 0.9344], ["O", 0.6143, 0.1726, 0.8608], ["Ba", 0.7031, 0.0504, 0.6666], ["O", 0.5379, 0.4287, 0.0574], ["O", 0.3136, 0.2511, 0.4314], ["Sc", 0.2807, 0.1593, 0.0332], ["O", 0.1205, 0.2706, 0.7031], ["Ba", 0.09, 0.5381, 0.5328], ["Sc", 0.0004, 0.1092, 0.992], ["O", 0.8604, 0.6026, 0.4785], ["Sc", 0.1358, 0.1756, 0.2383], ["O", 0.2546, 0.0691, 0.1593], ["O", 0.618, 0.2542, 0.6206], ["Sc", 0.5473, 0.2988, 0.7546], ["Ba", 0.8965, 0.7779, 0.5651], ["O", 0.3144, 0.0412, 0.9253], ["Ba", 0.5145, 0.1004, 0.1888], ["O", 0.1079, 0.582, 0.7326], ["Ba", 0.7325, 0.0303, 0.9855], ["O", 0.2811, 0.7837, 0.7091], ["O", 0.8789, 0.382, 0.1336], ["O", 0.9862, 0.0721, 0.8196], ["O", 0.2482, 0.2882, 0.16], ["O", 0.8099, 0.1153, 0.4923], ["Ba", 0.925, 0.272, 0.7933], ["Ba", 0.3892, 0.6449, 0.3632], ["Sc", 0.6227, 0.863, 0.3923], ["Ba", 0.4887, 0.8038, 0.6261], ["O", 0.1373, 0.1987, 0.9613], ["Ba", 0.2349, 0.632, 0.0823], ["Sc", 0.1038, 0.7322, 0.3176], ["O", 0.1023, 0.316, 0.336], ["O", 0.4354, 0.2303, 0.0216], ["O", 0.4183, 0.7033, 0.0278], ["Sc", 0.264, 0.366, 0.3347], ["Ba", 0.9248, 0.9983, 0.3254], ["O", 0.117, 0.0681, 0.3473], ["Ba", 0.7692, 0.4973, 0.0116], ["O", 0.2669, 0.4902, 0.4425]]}, "run_times": ["r²SCAN and HSE06 on the channel's crystal in our DFT code (4 atoms): 11 s on 16 vCPUs (Intel Xeon).", "melt and quench of the insulator on the channel with PET-MAD, 10 runs (276 atoms): 1,122 to 2,822 s each on 16 vCPUs (AMD EPYC).", "r²SCAN relaxation of the stack in our DFT code, 10 runs (366 atoms): 577 to 1,699 s each on 16 vCPUs (AMD EPYC, Intel Xeon).", "melt, quench and vibrations of the glass with PET-MAD, on its energy's gradient, 6 runs (99 atoms): 2,239 to 3,742 s each on 4 vCPUs (AMD EPYC, Intel Xeon).", "r²SCAN relaxation of the glass in our DFT code, 6 runs (99 atoms): 154 to 739 s each on 16 vCPUs (AMD EPYC).", "levels of the glass in our DFT code, once with HSE06 and twice with dielectric-dependent PBE0, 6 runs (99 atoms): 382 to 682 s each on 16 vCPUs (AMD EPYC, Intel Xeon)."]}